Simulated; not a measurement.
{"formula": "YCrBr6", "space_group": "C2", "property": "Bader charges", "method": {"name": "r²SCAN+U+rVV10 (U = 1 eV on Cr), with Bader's analysis of the density", "program": "our DFT code", "known_error": "In our tests on over 100 crystals, our DFT code's and VASP's mean charges of an element differed by 0.01 e in the median, and by about 0.3 e at most, in perchlorates, where our DFT code's match a calculation with all the electrons."}, "notes": ["A Bader charge is not an oxidation state: in a salt it's usually smaller, and in an alloy it also counts how the atoms share the space.", "Our own script averages the atoms' charges, and gives any maximum of the density on a bond between two like atoms of a non-metal or metalloid to those atoms.", "The remaining notes are on the crystal's structure and ground state.", "In our tests on five chlorides and bromides, the gap in r²SCAN with a U was up to 1.5 eV too narrow.", "r²SCAN+U+rVV10 can choose the wrong magnetic order, or give one to a crystal that really has none."], "caution": "The crystal's structure or ground state is in some doubt; see the notes after the results.", "structure": {"cell": {"a": 6.716, "b": 11.621, "c": 6.613, "beta": 109.57}, "sites": [["Y", "2a", 0, 0, 0], ["Cr", "2a", 0, 0.3326, 0], ["Br", "4c", 0.2266, 0.3319, 0.763], ["Br", "4c", 0.2297, 0.1809, 0.2448], ["Br", "4c", 0.2309, 0.4848, 0.2418]], "relaxed_in": "r²SCAN+U+rVV10 (U = 1 eV on Cr)", "starting_structure": "a calculated one from the Open Quantum Materials Database"}, "values": {"mean_charges_e": {"Y": 2.08, "Cr": 1.49, "Br": -0.6}, "mean_basin_volumes_Å3": {"Y": 14.6, "Cr": 10.2, "Br": 36.2}}, "ground_state": {"method": "r²SCAN+U+rVV10", "program": "our DFT code", "energy_above_hull_meV_per_atom": 22, "magnetic_order": "ferromagnetic", "kind_of_order_is_decided_in_this_method": false}, "notes_on_the_results": {"notes": ["The remaining notes are on the crystal's structure and ground state.", "The magnetic order is undecided, since the lowest states are too close to rank with confidence.", "The gap depends on the order: in r²SCAN+U+rVV10 and on the same k-points, another state, with opposed spins and no net moment, has a gap that is 0.20 eV wider."]}, "run_times": {"this_property": ["Our DFT code, r²SCAN+U+rVV10 single point with Bader charges (8 atoms, 192 k-points, spin-polarised): 56 s on 16 vCPUs (Intel Xeon)."]}}